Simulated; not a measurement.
{"formula": "Zn4O(AsO4)2", "space_group": "P2_1/c", "property": "spin–orbit splittings at the band edges", "method": {"name": "r²SCAN with spin–orbit coupling", "program": "dft", "known_error": "In our tests on 11 semiconductors with no atom heavier than tellurium, r²SCAN's split-off energies were typically 5% under the measured ones (in Carrier and Wei, arXiv:cond-mat/0403409), while its gaps are usually too narrow, and its spin splittings have had only one test against measurement (Sakano et al., arXiv:1205.3005)."}, "notes": ["The bands, and so the gap, were made self-consistent with spin–orbit coupling, with no atom moved.", "The crystal has an inversion, which with time reversal keeps every level twofold, so no band's spins are split.", "Coordinates of k are in the reciprocal axes of the conventional cell.", "The remaining notes are on the crystal's structure and ground state.", "The gap of an oxide of Zn, Cd, In or tetravalent Sn in r²SCAN is often half the real one."], "values": {"r²SCAN_gap_without_the_coupling_eV": 2.48, "r²SCAN_gap_with_the_coupling_eV": 2.48, "valence_top_at": "near k = (0.25, 0, −0.17)", "conduction_bottom_at": "Γ", "valence_spin_splitting_meV": 0, "valence_spin_splitting_coefficient_α_eV_Å": 0, "conduction_spin_splitting_meV": 0, "conduction_spin_splitting_coefficient_α_eV_Å": 0}, "structure": {"cell": {"a": 9.798, "b": 8.184, "c": 10.41, "beta": 120.9}, "sites": [["Zn", "4e", 0.0162, 0.1927, 0.0059], ["Zn", "4e", 0.295, 0.7428, 0.9578], ["Zn", "4e", 0.3457, 0.1816, 0.5226], ["Zn", "4e", 0.3986, 0.0207, 0.8453], ["As", "4e", 0.0013, 0.5166, 0.2146], ["As", "4e", 0.3431, 0.5048, 0.7348], ["O", "4e", 0.022, 0.0001, 0.1363], ["O", "4e", 0.055, 0.6572, 0.8867], ["O", "4e", 0.1053, 0.1709, 0.4043], ["O", "4e", 0.1931, 0.5725, 0.2838], ["O", "4e", 0.2604, 0.6631, 0.6154], ["O", "4e", 0.278, 0.1799, 0.1547], ["O", "4e", 0.3246, 0.5244, 0.8869], ["O", "4e", 0.4545, 0.0147, 0.6927], ["O", "4e", 0.4947, 0.1742, 0.0087]], "relaxed_in": "r²SCAN", "starting_structure": "a measured one from the Crystallography Open Database"}, "ground_state": {"method": "r²SCAN", "program": "dft", "energy_above_hull_meV_per_atom": 0, "magnetic_order": "none"}, "notes_on_the_results": {"notes": ["Without the coupling, neither edge is a threefold level that lies clear of the other bands, so no split-off energy is given."]}, "run_times": {"this_property": ["r²SCAN+SOC single point with band energies (60 atoms, 16 k-points, with a search for the band edges over many further k-points): 72 s on 16 vCPUs (AMD EPYC)."]}}